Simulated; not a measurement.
{"formula": "NbCo2B2", "space_group": "I4/mmm", "property": "relaxed structure and formation energy", "method": {"name": "r²SCAN", "program": "dft", "known_error": "On alloys and other crystals with few anions or none in our tests, it missed measured formation enthalpies by 0.05 eV per atom and volumes by 1.5% on average. Its competing phases and elements may have used any of our builds. Put on one zero, their energies agreed within 0.13 meV per atom in nine of ten, but about one magnetic run in fifty ended in another state."}, "notes": ["A learned potential took the relaxation's first steps, and DFT finished it. No distortion of lower symmetry was looked for, except any that an order of spins or orbitals brings, so the crystal may be unstable against one.", "The hull is built from a list of measured and predicted phases of these elements, in the same method. Most of those were relaxed by a learned potential and then loosely by DFT, which in a few left the potential's cell as it was.", "In our tests the cohesive energies of 22 transition metals missed by 0.4 eV per atom on average, and a compound carries its elements' errors in proportion.", "The states at the Fermi level are averaged over about 0.1 eV.", "The formation energy is relative to bcc Nb, ferromagnetic fcc Co (lower in r²SCAN than its usual form) and α-rhombohedral B.", "Our list of phases has no other structure of this formula, so none was compared.", "r²SCAN puts the magnetic metals Cr, Fe and Co too low in energy beside many of their compounds, so one that has been made can seem unstable, most of all where that element is among its competing phases. In our tests, the formation energies of CoSb, Co₂P, Zr₂Co, HfCo₂, FeGe, FeSi and Cr₃Si lay about 0.1 to 0.2 eV per atom above measured ones, but those of Pt's alloys with Cr or Fe (CrPt₃, FePt, FePt₃ and Fe₃Pt) lay about as far below."], "structure": {"cell": {"a": 3.363, "c": 8.439}, "sites": [["Nb", "2a", 0, 0, 0], ["Co", "4d", 0, 0.5, 0.25], ["B", "4e", 0, 0, 0.3902]], "relaxed_in": "r²SCAN", "before_relaxation": {"source": "a calculated one from the Open Quantum Materials Database", "space_group": "I4/mmm", "cell": {"a": 3.379, "c": 8.526}, "sites": [["Nb", "2a", 0, 0, 0], ["Co", "4d", 0, 0.5, 0.25], ["B", "4e", 0, 0, 0.3921]]}}, "values": {"formation_energy_eV_per_atom": -0.482, "energy_above_hull_meV_per_atom": 16, "cohesive_energy_eV_per_atom": 6.14, "band_gap_eV": 0.0, "states_at_fermi_level_per_eV_per_atom": 0.54, "unenhanced_sommerfeld_coefficient_mJ_per_K2_per_mol_of_atoms": 1.28, "density_g_per_cm3": 8.09, "volume_Å3_per_atom": 9.55, "magnetic_order": "none", "dimensions_of_bonding": 3, "is_polar": false, "nearest_neighbours_Å": {"B–B": 1.85, "Co–B": 2.06, "Nb–B": 2.55}, "neighbours": {"Nb": "8 B at 2.55 Å, 8 Co at 2.70 Å and 4 Nb at 3.36 Å [2 more B at 3.29 Å]", "Co": "4 B at 2.06 Å, 4 Co at 2.38 Å and 4 Nb at 2.70 Å [CoB₄ tetrahedron]", "B": "1 B at 1.85 Å, 4 Co at 2.06 Å and 4 Nb at 2.55 Å"}, "lowest_mixture_of_other_formulas": [{"formula": "NbCoB2", "space_group": "Pnma", "share_of_atoms": 0.8, "formation_energy_eV_per_atom": -0.622, "structure_is_from": "our own calculations"}, {"formula": "Co", "share_of_atoms": 0.2}], "energy_above_that_mixture_meV_per_atom": 16}, "notes_on_the_results": {"notes": ["The relaxed crystal is itself among the listed phases, one from OQMD.", "No lower state came from starting with parallel or opposed spins."]}, "run_times": {"relaxation_and_ground_state": ["The learned potential PET-OMat, first guess at the structure, which DFT may not use (5 atoms): 12 s on 4 vCPUs (AMD EPYC).", "r²SCAN single point, 11 runs: from 5 s (5 atoms, 864 k-points, light settings) to 18 s (10 atoms, 432 k-points, spin-polarised, light settings) on 4 vCPUs (AMD EPYC), summing to 1.9 min.", "r²SCAN relaxation, 2 runs (5 atoms): 11 s (864 k-points, 7 steps) and 16 s (1,944 k-points, 4 steps) on 4 vCPUs (AMD EPYC).", "r²SCAN single point with band energies (5 atoms, 864 k-points, bands at 387 k-points): 10 s on 4 vCPUs (AMD EPYC).", "Together these used 11 vCPU-minutes."]}}